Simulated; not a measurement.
{"formula": "CaPt2Sn4", "space_group": "Pnma", "property": "relaxed structure and formation energy", "method": {"name": "r²SCAN", "program": "our DFT code", "known_error": "On alloys and other crystals with few anions or none in our tests, it missed measured formation enthalpies by 0.05 eV per atom and volumes by 1.5% on average. Its competing phases and elements may have used any of our builds. Put on one zero, their energies agreed within 0.13 meV per atom in nine of ten, but about one magnetic run in fifty ended in another state."}, "notes": ["A learned potential took the relaxation's first steps, and DFT finished it. No distortion of lower symmetry was looked for, except any that an order of spins or orbitals brings, so the crystal may be unstable against one.", "The values with spin–orbit coupling rest on a further run, with no atom moved. All the others leave it out. In our tests on six compounds, our DFT code and VASP differed by 0.01 eV per atom on average in the coupling's effect on the formation energy.", "The hull is built from a list of measured and predicted phases of these elements, in the same method. Most of those were relaxed by a learned potential and then loosely by DFT, which in a few left the potential's cell as it was.", "In our tests the cohesive energies of 22 transition metals missed by 0.4 eV per atom on average, and a compound carries its elements' errors in proportion.", "The states at the Fermi level are averaged over about 0.1 eV.", "A label such as Pt1 counts that element's sites, in the structure's order.", "The formation energy is relative to fcc Ca, fcc Pt and grey Sn.", "Our list of phases has no other structure of this formula, so none was compared.", "r²SCAN puts grey tin, the reference for Sn, about 0.1 eV per atom too far below white tin, the metal (against the real difference in Mehl et al., arXiv:2010.07168). So a metal's formation energy can be about 0.1 eV too high for each Sn atom, as our fit to measured intermetallics also finds, with a wide scatter. That changes its energy above the hull only where elemental Sn is a competing phase."], "structure": {"cell": {"a": 18.652, "b": 4.448, "c": 7.514}, "sites": [["Ca", "4c", 0.1438, 0.25, 0.0329], ["Pt", "4c", 0.2146, 0.25, 0.5445], ["Pt", "4c", 0.4644, 0.25, 0.7465], ["Sn", "4c", 0.0659, 0.25, 0.4802], ["Sn", "4c", 0.307, 0.25, 0.25], ["Sn", "4c", 0.3176, 0.25, 0.8277], ["Sn", "4c", 0.4656, 0.25, 0.3731]], "relaxed_in": "r²SCAN", "before_relaxation": {"source": "a calculated one from the Alexandria database", "space_group": "Pnma", "cell": {"a": 18.924, "b": 4.487, "c": 7.52}, "sites": [["Ca", "4c", 0.1435, 0.25, 0.0302], ["Pt", "4c", 0.2153, 0.25, 0.5394], ["Pt", "4c", 0.4619, 0.25, 0.7399], ["Sn", "4c", 0.0667, 0.25, 0.4859], ["Sn", "4c", 0.3074, 0.25, 0.2463], ["Sn", "4c", 0.3175, 0.25, 0.8226], ["Sn", "4c", 0.4657, 0.25, 0.3661]]}}, "values": {"formation_energy_eV_per_atom": -0.611, "energy_above_hull_meV_per_atom": 35, "cohesive_energy_eV_per_atom": 4.39, "band_gap_eV": 0.0, "states_at_fermi_level_per_eV_per_atom": 0.42, "unenhanced_sommerfeld_coefficient_mJ_per_K2_per_mol_of_atoms": 0.99, "density_g_per_cm3": 9.64, "volume_Å3_per_atom": 22.26, "magnetic_order": "none", "formation_energy_with_spin_orbit_eV_per_atom": -0.592, "band_gap_with_spin_orbit_eV": 0.0, "states_at_fermi_level_with_spin_orbit_per_eV_per_atom": 0.42, "dimensions_of_bonding": 3, "is_polar": false, "nearest_neighbours_Å": {"Pt–Sn": 2.73, "Ca–Sn": 3.21}, "neighbours": {"Ca": "10 Sn at 3.21 to 3.66 Å and 4 Pt (2 at 3.41 and 2 at 3.45 Å)", "Pt1 and Pt2": "7 Sn at 2.73 to 2.89 Å and 2 Ca at 3.41 to 3.45 Å", "Sn1": "4 Pt (1 at 2.79, 1 at 2.82 and 2 at 2.89 Å), 5 Sn (1 at 3.25, 2 at 3.31 and 2 at 3.33 Å) and 1 Ca at 3.66 Å", "Sn2 and Sn4": "3 Pt at 2.73 to 2.81 Å, 4 Sn at 3.10 to 3.27 Å and 3 Ca at 3.21 to 3.45 Å", "Sn3": "4 Pt (1 at 2.81, 2 at 2.82 and 1 at 2.87 Å), 5 Sn (1 at 3.18, 2 at 3.27 and 2 at 3.31 Å) and 3 Ca (2 at 3.22 and 1 at 3.59 Å)"}, "lowest_mixture_of_other_formulas": [{"formula": "Ca2Pt3Sn5", "space_group": "Pnma", "share_of_atoms": 0.714, "formation_energy_eV_per_atom": -0.773, "structure_is_from": "the Materials Project"}, {"formula": "PtSn2", "space_group": "Fm-3m", "share_of_atoms": 0.214, "formation_energy_eV_per_atom": -0.438, "structure_is_from": "the Materials Project"}, {"formula": "Sn", "share_of_atoms": 0.071}], "energy_above_that_mixture_meV_per_atom": 35}, "notes_on_the_results": {"notes": ["No lower state came from starting with parallel or opposed spins."]}, "run_times": {"relaxation_and_ground_state": ["The learned potential PET-MAD, first guess at the structure, which DFT may not use (28 atoms): 10 s on 4 vCPUs (Intel Xeon).", "Our DFT code, r²SCAN single point, 2 runs (28 atoms): 47 s (48 k-points, light settings) and 66 s (18 k-points, spin-polarised) on 4 vCPUs (Intel Xeon).", "Our DFT code, r²SCAN single point, 9 runs: from 27 s (28 atoms, 48 k-points, spin-polarised, light settings) to 78 s (56 atoms, 24 k-points, spin-polarised, light settings) on 16 vCPUs (Intel Xeon), summing to 6.7 min.", "Our DFT code, r²SCAN relaxation, 2 runs (28 atoms, 5 steps): 47 s (70 k-points) and 55 s (140 k-points) on 16 vCPUs (Intel Xeon).", "Our DFT code, r²SCAN single point with band energies (28 atoms, 84 k-points, bands at 108 k-points): 98 s on 16 vCPUs (Intel Xeon).", "Our DFT code, r²SCAN single point with density of states (28 atoms, 30 k-points, 240-point k-mesh for the density of states): 53 s on 16 vCPUs (Intel Xeon).", "Our DFT code, r²SCAN+SOC single point with density of states (28 atoms, 30 k-points, 240-point k-mesh for the density of states): 3.5 min on 16 vCPUs (Intel Xeon).", "Together these used 4.0 vCPU-hours."]}}